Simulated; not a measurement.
{"formula": "La5Ru2Ga", "space_group": "I4/mcm", "property": "plasma frequency and Fermi velocity", "method": {"name": "r²SCAN", "program": "The DFT code and BoltzTraP2 26.3.1", "known_error": "In our tests on 28 metals, its plasma frequencies missed the measured ones by 13% in the median and were mostly too high, most of all in the magnets Fe and FeSn, at 1.7 and 2.6 times the measured."}, "notes": ["BoltzTraP2 interpolated the bands from 6517 irreducible k-points. The sums over the Fermi surface are at 300 K, without spin–orbit coupling. The plasma frequency is Drude's, unscreened. All electrons are taken to have one mean free path λ, which isn't calculated. Correlations that make electrons heavier are left out."], "structure": {"cell": {"a": 7.901, "c": 14.195}, "sites": [["La", "4c", 0, 0, 0], ["La", "16l", 0.1684, 0.6684, 0.133], ["Ru", "8h", 0.3608, 0.8608, 0], ["Ga", "4a", 0, 0, 0.25]], "relaxed_in": "r²SCAN", "starting_structure": "a calculated one from the Alexandria database"}, "values": {"plasma_frequency_eV": 2.32, "rms_fermi_velocity_1e5_m_per_s": 2.35, "resistivity_times_mean_free_path_1e-16_ohm_m2": 23.7, "lowest_plasma_frequency_eV": 1.99, "highest_plasma_frequency_eV": 2.47, "resistivity_times_mean_free_path_along_best_axis_1e-16_ohm_m2": 20.8, "resistivity_times_mean_free_path_along_worst_axis_1e-16_ohm_m2": 33.0}, "ground_state": {"method": "r²SCAN", "program": "dft", "energy_above_hull_meV_per_atom": 40, "magnetic_order": "none"}, "notes_on_the_results": {"notes": ["The plasma frequency is 2.47 eV in the ab plane and 1.99 along c, with a root mean square of 2.32. On their own k-mesh, these sums have 1.04 states per eV and atom at the Fermi level.", "The resistivity times λ is 20.8 × 10⁻¹⁶ Ω m² in the ab plane and 33.0 along c, with a harmonic mean of 23.7."]}, "run_times": {"this_property": ["r²SCAN single point with band energies, 21 runs (16 atoms, 5×5×5 k-mesh): from 12 s (bands at 27 k-points) to 91 s (bands at 851 k-points) on 16 vCPUs, summing to 21 min.", "BoltzTraP2, band interpolation and Boltzmann transport, 6 runs (16 atoms, 9 bands): from 3 s (27 irreducible k-points) to 39 s (2,266 irreducible k-points) on 4 vCPUs (AMD EPYC), summing to 60 s.", "BoltzTraP2, band interpolation and Boltzmann transport (16 atoms, 9 bands, 6,517 irreducible k-points): 3.4 min on 32 vCPUs (AMD EPYC).", "Together these used 7.4 vCPU-hours."]}}